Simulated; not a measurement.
{"formula": "Ca12PtZn6", "space_group": "Im-3", "property": "relaxed structure and formation energy", "method": {"name": "r²SCAN", "program": "dft", "known_error": "On alloys and other crystals with few anions or none in our tests, it missed measured formation enthalpies by 0.05 eV per atom and volumes by 1.5% on average. Its competing phases and elements may have used any of our builds. Put on one zero, their energies agreed within 0.13 meV per atom in nine of ten, but about one magnetic run in fifty ended in another state."}, "notes": ["A learned potential took the relaxation's first steps, and DFT finished it. No distortion of lower symmetry was looked for, except any that an order of spins or orbitals brings, so the crystal may be unstable against one.", "The values with spin–orbit coupling rest on a further run, with no atom moved. All the others leave it out.", "The hull is built from a list of measured and predicted phases of these elements, in the same method. Most of those were relaxed by a learned potential and then loosely by DFT, which in a few left the potential's cell as it was.", "In our tests the cohesive energies of 22 transition metals missed by 0.4 eV per atom on average, and a compound carries its elements' errors in proportion.", "The states at the Fermi level are averaged over about 0.1 eV.", "The formation energy is relative to fcc Ca, fcc Pt and hcp Zn.", "Our list of phases has no other structure of this formula, so none was compared."], "values": {"formation_energy_eV_per_atom": -0.193, "energy_above_hull_meV_per_atom": 104, "cohesive_energy_eV_per_atom": 2.27, "band_gap_eV": 0.0, "states_at_fermi_level_per_eV_per_atom": 0.85, "unenhanced_sommerfeld_coefficient_mJ_per_K2_per_mol_of_atoms": 2.01, "density_g_per_cm3": 3.24, "volume_Å3_per_atom": 28.81, "magnetic_order": "none", "formation_energy_with_spin_orbit_eV_per_atom": -0.19, "band_gap_with_spin_orbit_eV": 0.0, "states_at_fermi_level_with_spin_orbit_per_eV_per_atom": 0.83, "dimensions_of_bonding": 3, "is_polar": false, "nearest_neighbours_Å": {"Zn–Zn": 2.53, "Ca–Zn": 2.98, "Ca–Pt": 3.5}, "neighbours": {"Ca": "4 Zn (1 at 2.98, 2 at 3.15 and 1 at 3.69 Å), 1 Pt at 3.50 Å and 5 Ca (4 at 3.66 and 1 at 3.74 Å)", "Pt": "12 Ca at 3.50 Å [icosahedron]", "Zn": "1 Zn at 2.53 Å and 8 Ca (2 at 2.98, 4 at 3.15 and 2 at 3.69 Å)"}, "lowest_mixture_of_other_formulas": [{"formula": "Ca5Zn3", "space_group": "I4/mcm", "share_of_atoms": 0.737, "formation_energy_eV_per_atom": -0.191, "structure_is_from": "the Materials Project"}, {"formula": "Ca5Pt2", "space_group": "C2/c", "share_of_atoms": 0.184, "formation_energy_eV_per_atom": -0.738, "structure_is_from": "the Materials Project"}, {"formula": "CaZn", "space_group": "Pnma", "share_of_atoms": 0.079, "formation_energy_eV_per_atom": -0.252, "structure_is_by_analogy": true}], "energy_above_that_mixture_meV_per_atom": 104}, "structure": {"cell": {"a": 10.306}, "sites": [["Ca", "24g", 0, 0.1813, 0.2867], ["Pt", "2a", 0, 0, 0], ["Zn", "12e", 0.1228, 0, 0.5]], "relaxed_in": "r²SCAN", "before_relaxation": {"source": "a calculated one from the Alexandria database", "space_group": "Im-3", "cell": {"a": 10.342}, "sites": [["Ca", "24g", 0, 0.1821, 0.2847], ["Pt", "2a", 0, 0, 0], ["Zn", "12e", 0.125, 0, 0.5]]}}, "notes_on_the_results": {"notes": ["No lower state came from starting with parallel or opposed spins. The first, coarse run had moments, which died in the relaxation."]}, "run_times": {"relaxation_and_ground_state": ["The learned potential PET-MAD, first guess at the structure, which DFT may not use (19 atoms): 11 s on 4 vCPUs (AMD EPYC).", "r²SCAN single point, 5 runs (19 atoms): from 8 s (4×4×4 k-mesh, light settings) to 98 s (4×4×4 k-mesh, spin-polarised, light settings) on 4 vCPUs, summing to 4.4 min.", "r²SCAN single point, 6 runs: from 6 s (19 atoms, 6×6×6 k-mesh) to 1.9 min (19 atoms, 4×4×4 k-mesh, spin-polarised, light settings) on 16 vCPUs, summing to 5.1 min.", "r²SCAN relaxation (19 atoms, 5×5×5 k-mesh, spin-polarised, 4 steps): 18 s on 16 vCPUs (AMD EPYC).", "r²SCAN single point with band energies (19 atoms, 5×5×5 k-mesh, bands at 35 k-points): 7 s on 16 vCPUs (AMD EPYC).", "r²SCAN single point with density of states (19 atoms, 32 k-points, 256-point k-mesh for the density of states): 13 s on 16 vCPUs (Intel Xeon).", "r²SCAN+SOC single point with density of states (19 atoms, 32 k-points, 256-point k-mesh for the density of states): 37 s on 16 vCPUs (Intel Xeon).", "Together these used 2.0 vCPU-hours."]}}